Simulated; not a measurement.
{"series": "on several surfaces: first Hf(NEtMe)₄ binds at X–H and loses NEtMe as HNEtMe; and in this step one grafted NEtMe takes a hydrogen from another and leaves as HNEtMe", "what_changes": "the surface", "about": "These values are gathered from the members' own records, and the series may have further members that aren't given here. A pair of members is compared in the methods that have both. The methods disagree on it if two put it in opposite orders, each by more than any stated margin, and it's otherwise too close to tell if one is within that margin. Signs are counted likewise. A percentage is null where the mean size is within the margin. Agreement between methods doesn't show that they're right.", "quantities": [{"quantity": "the barrier from the lowest earlier minimum on the surface to the saddle, in eV", "methods_and_checks": ["Plane-wave PAW DFT on slabs in the DFT code, with no zero-point terms. A learned potential proposed the structures, r²SCAN+rVV10 converged them, and any other method is a single point on those. This sort of step hasn't been checked against measurements. Where 17 of our saddles' energies from the gas were set against experiments, mostly for small molecules on silicon and metals, r²SCAN+rVV10 was off by 0.38 eV on average (70% of their mean size), and too low in 16. On the same structures the error was 0.30 eV (55%) in rev-vdW-DF2, 0.28 eV (51%) in RPBE. RPBE has no dispersion term, so can put a state that dispersion binds, as it does a large adsorbed molecule, far too high. The methods' agreement is therefore also counted without it."], "members": [{"member": "hydroxylated monoclinic HfO₂(-111), with 2.3 terminal OH and 2.3 bridging OH per nm²", "r²SCAN+rVV10": 1.59, "HSE06-D3(BJ)": 1.56, "rev-vdW-DF2": 1.49, "RPBE": 1.45, "ωB97M-V": 1.77}, {"member": "α-cristobalite SiO₂(101) with 4.9 single silanols per nm²", "note": "Its own record lists a doubt.", "r²SCAN+rVV10": 1.42, "HSE06-D3(BJ)": 1.45, "rev-vdW-DF2": 1.38, "RPBE": 1.52, "ωB97M-V": 1.61}], "agreement": {"margin": 0.03, "all methods but RPBE": {"on_each_member's_sign": {"agree": 2, "disagree": 0}, "on_each_pair's_order": {"agree": 1, "disagree": 0}}, "all methods": {"on_each_member's_sign": {"agree": 2, "disagree": 0}, "on_each_pair's_order": {"agree": 0, "disagree": 1}}, "HSE06-D3(BJ) against r²SCAN+rVV10": {"on_each_member's_sign": {"agree": 2, "disagree": 0}, "on_each_pair's_order": {"agree": 1, "disagree": 0}, "mean_difference": 0.0, "mean_absolute_difference_as_percent_of_the_mean_size": 2.0, "mean_absolute_difference_in_changes_between_members_as_percent_of_their_mean_size": 35.3}, "rev-vdW-DF2 against r²SCAN+rVV10": {"on_each_member's_sign": {"agree": 2, "disagree": 0}, "on_each_pair's_order": {"agree": 1, "disagree": 0}, "mean_difference": -0.07, "mean_absolute_difference_as_percent_of_the_mean_size": 4.7, "mean_absolute_difference_in_changes_between_members_as_percent_of_their_mean_size": 35.3}, "ωB97M-V against r²SCAN+rVV10": {"on_each_member's_sign": {"agree": 2, "disagree": 0}, "on_each_pair's_order": {"agree": 1, "disagree": 0}, "mean_difference": 0.185, "mean_absolute_difference_as_percent_of_the_mean_size": 12.3, "mean_absolute_difference_in_changes_between_members_as_percent_of_their_mean_size": 5.9}, "RPBE against r²SCAN+rVV10": {"on_each_member's_sign": {"agree": 2, "disagree": 0}, "on_each_pair's_order": {"agree": 0, "disagree": 1}, "mean_difference": -0.02, "mean_absolute_difference_as_percent_of_the_mean_size": 8.0, "mean_absolute_difference_in_changes_between_members_as_percent_of_their_mean_size": 141.2}}}, {"quantity": "the reaction energy, in eV", "methods_and_checks": ["Plane-wave PAW DFT on slabs in the DFT code, with no zero-point terms. A learned potential proposed the structures, r²SCAN+rVV10 converged them, and any other method is a single point on those. This sort of step hasn't been checked against measurements. Where 17 of our saddles' energies from the gas were set against experiments, mostly for small molecules on silicon and metals, r²SCAN+rVV10 was off by 0.38 eV on average (70% of their mean size), and too low in 16. On the same structures the error was 0.30 eV (55%) in rev-vdW-DF2, 0.28 eV (51%) in RPBE. RPBE has no dispersion term, so can put a state that dispersion binds, as it does a large adsorbed molecule, far too high. The methods' agreement is therefore also counted without it."], "members": [{"member": "hydroxylated monoclinic HfO₂(-111), with 2.3 terminal OH and 2.3 bridging OH per nm²", "r²SCAN+rVV10": 2.21, "HSE06-D3(BJ)": 2.17, "rev-vdW-DF2": 2.07, "RPBE": 1.15, "ωB97M-V": 2.29}, {"member": "α-cristobalite SiO₂(101) with 4.9 single silanols per nm²", "note": "Its own record lists a doubt.", "r²SCAN+rVV10": 2.39, "HSE06-D3(BJ)": 2.28, "rev-vdW-DF2": 2.24, "RPBE": 1.17, "ωB97M-V": 2.44}], "agreement": {"margin": 0.03, "all methods but RPBE": {"on_each_member's_sign": {"agree": 2, "disagree": 0}, "on_each_pair's_order": {"agree": 1, "disagree": 0}}, "all methods": {"on_each_member's_sign": {"agree": 2, "disagree": 0}, "on_each_pair's_order": {"agree": 0, "disagree": 0, "too_close_to_tell": 1}}, "HSE06-D3(BJ) against r²SCAN+rVV10": {"on_each_member's_sign": {"agree": 2, "disagree": 0}, "on_each_pair's_order": {"agree": 1, "disagree": 0}, "mean_difference": -0.075, "mean_absolute_difference_as_percent_of_the_mean_size": 3.3, "mean_absolute_difference_in_changes_between_members_as_percent_of_their_mean_size": 38.9}, "rev-vdW-DF2 against r²SCAN+rVV10": {"on_each_member's_sign": {"agree": 2, "disagree": 0}, "on_each_pair's_order": {"agree": 1, "disagree": 0}, "mean_difference": -0.145, "mean_absolute_difference_as_percent_of_the_mean_size": 6.3, "mean_absolute_difference_in_changes_between_members_as_percent_of_their_mean_size": 5.6}, "ωB97M-V against r²SCAN+rVV10": {"on_each_member's_sign": {"agree": 2, "disagree": 0}, "on_each_pair's_order": {"agree": 1, "disagree": 0}, "mean_difference": 0.065, "mean_absolute_difference_as_percent_of_the_mean_size": 2.8, "mean_absolute_difference_in_changes_between_members_as_percent_of_their_mean_size": 16.7}, "RPBE against r²SCAN+rVV10": {"on_each_member's_sign": {"agree": 2, "disagree": 0}, "on_each_pair's_order": {"agree": 0, "disagree": 0, "too_close_to_tell": 1}, "mean_difference": -1.14, "mean_absolute_difference_as_percent_of_the_mean_size": 49.6, "mean_absolute_difference_in_changes_between_members_as_percent_of_their_mean_size": 88.9}}}]}